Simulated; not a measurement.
{"material": "amorphous Pr₀.₉Sc₀.₁O₁.₅ on monolayer MoS₂", "family": "amorphous insulators on monolayer channels", "design": {"channel": "MoS2", "host": "Pr", "guest": "Sc", "share": 0.1, "nitrogen": 0}, "what": "one periodic stack of amorphous Pr₀.₉Sc₀.₁O₁.₅ and monolayer MoS₂, with two interfaces", "formula": "Mo12Pr36Sc4H8O64S24", "method": "A stack is periodic, with one perfect trigonal prismatic sheet of 12 formula units between the two faces of a film of the insulator. The film was melted and quenched alone by the learned potential PET-MAD, with every mass set to 25 u, and four hydrogens on each face, which extra anions balance (two H₂O in an oxide). Restraints kept it within 21 Å, the anions apart, and each hydrogen on an anion near its face. That potential, with D3's dispersion, laid the sheet on the film and set the stack's height. Then r²SCAN+rVV10 relaxed its atoms for up to about eight steps at Γ, and r²SCAN at one other k-point lined up the sheet and the film's middle by the potentials at their atoms. The insulator's edges are medians over 6 cells of the glass alone, which PET-MAD quenched and r²SCAN relaxed. They are from PBE0 with 1/ε∞ of exact exchange, in one snapshot of PET-MAD's zero-point and 300 K vibrations. The sheet is cut from the 2H crystal, as r²SCAN+rVV10 relaxes that. Its edges are the free sheet's in HSE06, each moved as spin–orbit coupling moves r²SCAN's. The code is our DFT code, but for the crystal, the spin–orbit shifts and the glass's ε∞, which are VASP's.", "check_against_measurements": {"summary": "This method failed its check, against 20 barriers for holes by photoemission on MoS₂ and WS₂ of one or more layers. A change of insulator was 1.31 eV off (root mean square), where 0.5 was allowed and predicting no change gives 1.28. The values were 1.0 eV off, and the worst, one each of TiO₂ and ZnO, 2.5 eV. Three changes of channel on silica were 0.95 eV off, against 0.57. Six conduction edges by internal photoemission were from 0.4 eV too low to 1.4 eV too high. These figures are from before hydrogen was tethered to the anions in the melt. The channel's gap, which the barrier for electrons subtracts, is unchecked, as are the density, the permittivity and the bonds.", "properties": {}}, "known_limit": "Where our DFT code holds a lanthanide's 4f shell in the core, it uses pslibrary's PAW files with an added f projector. That projector was set by agreement with VASP, so a repeat in VASP isn't wholly independent.", "caveats": ["The barriers rest on the dipoles of the film's faces, which the potential and the assumed amount of hydrogen set, and the standard errors leave that out. The potential feels no long-range field, and nothing keeps a film unpolarised. So a stack's barriers are for the film's middle, between faces whose own can differ by 2 eV. An insulator that is grown on a sheet may meet it quite differently, and its screening of the sheet's gap isn't included.", "A stack has a gap if r²SCAN gives it over 0.3 eV at its one k-point. The others are averaged in, and the mean is unsound if they are the majority.", "The learned potential treated Pr as La. DFT has Pr with its 4f shell in the core, so the edges leave out any 4f levels.", "By our own rule, a cell is partly crystallised if its cations' strongest Bragg peak is over half a perfect crystal's. Glassy ones have 0.15 to 0.4 of it, and some lie between.", "The hybrid's gaps of these glasses can miss those of real films by about 2 eV either way. Silica's is 9.9 eV against a measured 8.9 (Afanas'ev and Stesmans, 2000).", "The quick quench leaves defects in some films, such as molecules of water, or silicon with under four anions."], "this_stack": {"electron_barrier_ev": 3.238, "hole_barrier_ev": -0.369, "r2scan_gap_at_one_k_point_ev": 0.836}, "mean_of_all_stacks": {"electron_barrier_ev": 3.476, "hole_barrier_ev": -0.607, "percent_with_a_gap": 75.0}, "partly_crystallised": false, "strongest_bragg_peak_of_the_cations": 0.328, "closest_pair_across_without_hydrogen": {"atoms": "S–O", "angstrom": 2.7}, "hydrogens_on_no_anion": 0, "oxygens_with_two_or_more_hydrogens": 0, "quench_ps": 14.7, "structure_from_learned_potential": {"lattice_angstrom": [[11.0, 0.0, 0.0], [-5.5, 9.526, 0.0], [0.0, 0.0, 24.845]], "sites_fractional": [["Mo", 0.1721, 0.6533, 0.0584], ["S", 0.8365, 0.3177, 0.9966], ["S", 0.8384, 0.3178, 0.1214], ["Mo", 0.3389, 0.9853, 0.0596], ["S", 0.0042, 0.6519, 0.9957], ["S", 0.0073, 0.6551, 0.1206], ["Mo", 0.1703, 0.153, 0.0598], ["S", 0.8374, 0.8201, 0.9956], ["S", 0.8374, 0.8184, 0.1217], ["Mo", 0.3361, 0.4864, 0.0596], ["S", 0.0051, 0.1533, 0.9968], ["S", 0.0039, 0.1533, 0.122], ["Mo", 0.5018, 0.8182, 0.0593], ["S", 0.1706, 0.4854, 0.9961], ["S", 0.1695, 0.4869, 0.1217], ["Mo", 0.5034, 0.3195, 0.0602], ["S", 0.1725, 0.9873, 0.9976], ["S", 0.17, 0.9838, 0.1201], ["Mo", 0.6702, 0.6544, 0.0587], ["S", 0.3362, 0.3188, 0.9978], ["S", 0.3367, 0.32, 0.1229], ["Mo", 0.838, 0.986, 0.0593], ["S", 0.5024, 0.6526, 0.9964], ["S", 0.5038, 0.6533, 0.1219], ["Mo", 0.6704, 0.1525, 0.06], ["S", 0.3383, 0.8204, 0.9961], ["S", 0.3368, 0.8185, 0.1218], ["Mo", 0.8388, 0.4859, 0.0594], ["S", 0.5052, 0.154, 0.9982], ["S", 0.5043, 0.154, 0.1227], ["Mo", 0.0033, 0.8182, 0.0582], ["S", 0.672, 0.4866, 0.998], ["S", 0.6704, 0.4892, 0.1212], ["Mo", 0.0047, 0.3196, 0.059], ["S", 0.6702, 0.9853, 0.998], ["S", 0.6693, 0.9847, 0.1217], ["O", 0.8664, 0.0456, 0.8733], ["O", 0.278, 0.2585, 0.3153], ["O", 0.1657, 0.3764, 0.3916], ["Pr", 0.265, 0.8618, 0.4039], ["O", 0.9467, 0.5987, 0.3134], ["O", 0.2325, 0.0615, 0.49], ["Sc", 0.8688, 0.9053, 0.3819], ["O", 0.4012, 0.149, 0.5977], ["O", 0.5233, 0.451, 0.8903], ["O", 0.3182, 0.1293, 0.7203], ["Pr", 0.2329, 0.522, 0.4639], ["O", 0.3629, 0.73, 0.5167], ["Pr", 0.8834, 0.8591, 0.8426], ["O", 0.3397, 0.767, 0.3392], ["Pr", 0.7505, 0.6169, 0.2663], ["O", 0.4642, 0.984, 0.4551], ["O", 0.6478, 0.7158, 0.7941], ["O", 0.7025, 0.9413, 0.3801], ["Sc", 0.3598, 0.9921, 0.6774], ["O", 0.7113, 0.2332, 0.3571], ["O", 0.4052, 0.88, 0.6204], ["O", 0.5393, 0.0587, 0.2613], ["Pr", 0.8967, 0.2068, 0.3872], ["Pr", 0.0152, 0.3275, 0.6481], ["O", 0.0381, 0.8635, 0.4062], ["O", 0.4605, 0.5026, 0.5648], ["O", 0.1972, 0.2695, 0.6512], ["Pr", 0.6617, 0.0453, 0.8701], ["Pr", 0.3776, 0.3656, 0.7129], ["O", 0.6703, 0.0356, 0.7802], ["O", 0.3588, 0.5687, 0.7449], ["O", 0.8431, 0.2701, 0.467], ["O", 0.8106, 0.5746, 0.5785], ["Pr", 0.6913, 0.6843, 0.609], ["O", 0.166, 0.043, 0.2397], ["Pr", 0.5316, 0.8178, 0.7453], ["O", 0.5787, 0.791, 0.6523], ["O", 0.6323, 0.3722, 0.7817], ["O", 0.2832, 0.301, 0.8058], ["Pr", 0.0396, 0.0139, 0.6776], ["O", 0.0843, 0.6052, 0.4159], ["O", 0.4639, 0.622, 0.431], ["Pr", 0.2041, 0.1615, 0.4026], ["Pr", 0.7588, 0.5982, 0.7443], ["O", 0.7241, 0.7746, 0.5168], ["Pr", 0.5715, 0.2184, 0.4276], ["O", 0.5953, 0.4773, 0.6694], ["O", 0.5811, 0.3995, 0.2907], ["O", 0.8485, 0.0829, 0.6408], ["Pr", 0.9028, 0.484, 0.5093], ["Pr", 0.6357, 0.3226, 0.606], ["O", 0.0004, 0.3214, 0.7417], ["O", 0.8134, 0.4711, 0.2159], ["Pr", 0.2628, 0.2356, 0.5614], ["Pr", 0.7201, 0.4197, 0.8695], ["Pr", 0.3974, 0.1532, 0.2782], ["Pr", 0.5906, 0.5292, 0.4827], ["O", 0.1624, 0.5717, 0.6534], ["O", 0.8552, 0.6293, 0.8318], ["O", 0.8743, 0.7708, 0.6724], ["O", 0.5684, 0.6752, 0.279], ["O", 0.0991, 0.7482, 0.5389], ["O", 0.8611, 0.3401, 0.5876], ["Pr", 0.9845, 0.8704, 0.5055], ["O", 0.2593, 0.4749, 0.2655], ["O", 0.7798, 0.7064, 0.3548], ["O", 0.6479, 0.0107, 0.5486], ["O", 0.8125, 0.2788, 0.8407], ["O", 0.1733, 0.4908, 0.8351], ["O", 0.4929, 0.1423, 0.8694], ["Pr", 0.081, 0.2018, 0.2622], ["O", 0.1638, 0.9098, 0.6471], ["Pr", 0.748, 0.2588, 0.747], ["O", 0.3226, 0.8443, 0.7376], ["Pr", 0.4386, 0.4892, 0.3403], ["Pr", 0.0345, 0.2474, 0.8231], ["Sc", 0.6366, 0.9937, 0.6273], ["O", 0.9706, 0.3191, 0.2998], ["O", 0.0322, 0.0147, 0.778], ["Pr", 0.4048, 0.5443, 0.8397], ["O", 0.0322, 0.0424, 0.5706], ["Pr", 0.3587, 0.6487, 0.6024], ["O", 0.9953, 0.0723, 0.3408], ["Pr", 0.3405, 0.9457, 0.5421], ["Pr", 0.5689, 0.881, 0.2999], ["O", 0.3545, 0.0778, 0.367], ["Pr", 0.1491, 0.5888, 0.7553], ["Pr", 0.7529, 0.2665, 0.266], ["O", 0.9151, 0.5209, 0.713], ["O", 0.9329, 0.0369, 0.4524], ["O", 0.63, 0.34, 0.5114], ["O", 0.5949, 0.1262, 0.672], ["Pr", 0.2841, 0.0919, 0.8098], ["Pr", 0.894, 0.1454, 0.5347], ["O", 0.8089, 0.0637, 0.2468], ["O", 0.4459, 0.3495, 0.4199], ["O", 0.8199, 0.595, 0.4559], ["Pr", 0.0186, 0.6776, 0.6331], ["Sc", 0.9208, 0.6568, 0.3865], ["O", 0.4577, 0.7958, 0.8486], ["O", 0.1199, 0.9327, 0.8727], ["O", 0.1316, 0.3633, 0.5375], ["Pr", 0.1263, 0.5508, 0.3218], ["Pr", 0.5872, 0.8568, 0.4693], ["H", 0.3319, 0.532, 0.2401], ["H", 0.8901, 0.5101, 0.1908], ["H", 0.1442, 0.983, 0.2087], ["H", 0.777, 0.0294, 0.2108], ["H", 0.4695, 0.397, 0.9209], ["H", 0.3715, 0.7907, 0.8598], ["H", 0.1383, 0.9044, 0.907], ["H", 0.457, 0.1284, 0.9058]]}, "structure_after_r2scan": {"lattice_angstrom": [[11.0, 0.0, 0.0], [-5.5, 9.526, 0.0], [0.0, 0.0, 24.845]], "sites_fractional": [["Mo", 0.1669, 0.5965, 0.0552], ["S", 0.8328, 0.2624, 0.9925], ["S", 0.8342, 0.2649, 0.119], ["Mo", 0.3332, 0.9285, 0.0566], ["S", 1.0, 0.5965, 0.9922], ["S", 0.0001, 0.5958, 0.1179], ["Mo", 0.1663, 0.0965, 0.0562], ["S", 0.834, 0.7645, 0.9922], ["S", 0.8324, 0.7623, 0.1184], ["Mo", 0.3338, 0.4302, 0.055], ["S", 0.001, 0.0965, 0.9926], ["S", 0.9999, 0.0975, 0.1189], ["Mo", 0.4996, 0.7634, 0.0564], ["S", 0.1665, 0.4295, 0.9921], ["S", 0.167, 0.4296, 0.1181], ["Mo", 0.499, 0.2628, 0.0547], ["S", 0.1678, 0.9298, 0.9937], ["S", 0.1654, 0.9282, 0.1186], ["Mo", 0.6657, 0.5967, 0.0548], ["S", 0.3313, 0.2617, 0.9923], ["S", 0.3343, 0.2643, 0.1183], ["Mo", 0.8343, 0.931, 0.0556], ["S", 0.4995, 0.599, 0.9926], ["S", 0.4999, 0.5957, 0.1186], ["Mo", 0.6674, 0.0974, 0.0564], ["S", 0.3338, 0.7637, 0.9928], ["S", 0.3323, 0.7615, 0.1194], ["Mo", 0.8331, 0.4298, 0.0556], ["S", 0.4994, 0.0938, 0.9937], ["S", 0.5, 0.0978, 0.1189], ["Mo", 0.9996, 0.7624, 0.0555], ["S", 0.667, 0.4298, 0.9926], ["S", 0.6644, 0.4288, 0.1173], ["Mo", 0.9999, 0.2627, 0.0553], ["S", 0.6667, 0.9304, 0.9932], ["S", 0.6675, 0.9305, 0.1189], ["O", 0.8863, 0.0766, 0.8771], ["O", 0.2657, 0.274, 0.3205], ["O", 0.1677, 0.4134, 0.3895], ["Pr", 0.249, 0.871, 0.4124], ["O", 0.9141, 0.5896, 0.3134], ["O", 0.2352, 0.071, 0.4884], ["Sc", 0.858, 0.9212, 0.3844], ["O", 0.4109, 0.1658, 0.5992], ["O", 0.5143, 0.4584, 0.8946], ["O", 0.3124, 0.1338, 0.7178], ["Pr", 0.2087, 0.5265, 0.4718], ["O", 0.3543, 0.7383, 0.5228], ["Pr", 0.8912, 0.889, 0.8371], ["O", 0.3303, 0.7831, 0.3446], ["Pr", 0.7174, 0.6183, 0.2708], ["O", 0.4493, 0.9925, 0.4623], ["O", 0.6637, 0.7428, 0.7936], ["O", 0.6931, 0.9596, 0.3863], ["Sc", 0.3736, 0.0099, 0.6768], ["O", 0.704, 0.2612, 0.3724], ["O", 0.4287, 0.9057, 0.6217], ["O", 0.5361, 0.0847, 0.2684], ["Pr", 0.8864, 0.2216, 0.3921], ["Pr", 0.0393, 0.3519, 0.6438], ["O", 0.0295, 0.8803, 0.4058], ["O", 0.4754, 0.521, 0.5714], ["O", 0.2144, 0.2852, 0.6507], ["Pr", 0.6802, 0.0756, 0.8659], ["Pr", 0.3926, 0.3796, 0.7119], ["O", 0.7039, 0.0633, 0.7782], ["O", 0.3792, 0.5869, 0.7413], ["O", 0.9275, 0.3257, 0.4733], ["O", 0.813, 0.6043, 0.5744], ["Pr", 0.7005, 0.7077, 0.6125], ["O", 0.1702, 0.091, 0.2285], ["Pr", 0.5474, 0.8444, 0.7449], ["O", 0.598, 0.8235, 0.655], ["O", 0.6329, 0.3904, 0.778], ["O", 0.2984, 0.3201, 0.8069], ["Pr", 0.0652, 0.0314, 0.6722], ["O", 0.0663, 0.6223, 0.4173], ["O", 0.4498, 0.6325, 0.4371], ["Pr", 0.1853, 0.1636, 0.4061], ["Pr", 0.7718, 0.6225, 0.7438], ["O", 0.7199, 0.797, 0.5209], ["Pr", 0.5324, 0.2213, 0.4331], ["O", 0.6131, 0.4975, 0.6705], ["O", 0.5695, 0.3942, 0.2921], ["O", 0.8659, 0.1129, 0.6362], ["Pr", 0.8946, 0.5068, 0.5058], ["Pr", 0.6445, 0.348, 0.6059], ["O", 0.0135, 0.3475, 0.7381], ["O", 0.8052, 0.4942, 0.2117], ["Pr", 0.277, 0.2519, 0.56], ["Pr", 0.7149, 0.4379, 0.8637], ["Pr", 0.3766, 0.1624, 0.2829], ["Pr", 0.5869, 0.5513, 0.4872], ["O", 0.1764, 0.5982, 0.6551], ["O", 0.8586, 0.6556, 0.8344], ["O", 0.8896, 0.7889, 0.6734], ["O", 0.5394, 0.6813, 0.2829], ["O", 0.0907, 0.7507, 0.5329], ["O", 0.8841, 0.3978, 0.5936], ["Pr", 0.973, 0.8733, 0.5055], ["O", 0.24, 0.4919, 0.2683], ["O", 0.7708, 0.7268, 0.3533], ["O", 0.6677, 0.0431, 0.5466], ["O", 0.8201, 0.3073, 0.8404], ["O", 0.191, 0.5141, 0.8337], ["O", 0.4943, 0.1607, 0.8673], ["Pr", 0.0709, 0.2267, 0.2689], ["O", 0.1813, 0.9133, 0.6403], ["Pr", 0.7693, 0.2892, 0.7441], ["O", 0.3401, 0.8681, 0.7404], ["Pr", 0.4053, 0.5024, 0.3523], ["Pr", 0.0507, 0.2703, 0.8177], ["Sc", 0.6529, 0.0232, 0.6258], ["O", 0.9542, 0.3344, 0.3064], ["O", 0.0445, 0.0483, 0.7767], ["Pr", 0.4204, 0.5672, 0.8345], ["O", 0.0454, 0.0515, 0.5724], ["Pr", 0.3758, 0.6708, 0.6076], ["O", 0.983, 0.0892, 0.3439], ["Pr", 0.3217, 0.9459, 0.5487], ["Pr", 0.557, 0.8983, 0.307], ["O", 0.3336, 0.0834, 0.37], ["Pr", 0.1644, 0.6115, 0.7522], ["Pr", 0.7395, 0.3026, 0.2798], ["O", 0.9307, 0.5499, 0.7179], ["O", 0.9363, 0.053, 0.454], ["O", 0.6366, 0.362, 0.5097], ["O", 0.6127, 0.1571, 0.6721], ["Pr", 0.2839, 0.1035, 0.8071], ["Pr", 0.9109, 0.1572, 0.5359], ["O", 0.8007, 0.0782, 0.2519], ["O", 0.4195, 0.3602, 0.429], ["O", 0.8143, 0.6321, 0.4559], ["Pr", 0.0109, 0.6763, 0.6318], ["Sc", 0.908, 0.6725, 0.3855], ["O", 0.4807, 0.8216, 0.8493], ["O", 0.1216, 0.9343, 0.8688], ["O", 0.1506, 0.3782, 0.5473], ["Pr", 0.1144, 0.5646, 0.3289], ["Pr", 0.5736, 0.8692, 0.4744], ["H", 0.3326, 0.5546, 0.2535], ["H", 0.9056, 0.5464, 0.2173], ["H", 0.1358, 0.0157, 0.2028], ["H", 0.7599, 0.0471, 0.2167], ["H", 0.4398, 0.3615, 0.8957], ["H", 0.3927, 0.8188, 0.856], ["H", 0.1139, 0.8495, 0.8832], ["H", 0.4487, 0.1256, 0.9017]]}, "definitions": "The barrier for holes is the channel's valence edge less the insulator's, and that for electrons is the insulator's conduction edge less the channel's. By our own rule, the glass's valence edge passes over one filled level for every 20 anions, which in oxides usually puts it 0.2 to 0.7 eV under the highest, and with nitrogen can put it further. Its conduction edge passes over up to as many empty levels that are spread over fewer than ten atoms.", "run_times": ["r²SCAN and HSE06 on the channel in our DFT code, 2 runs (3 to 12 atoms): 8 to 30 s each on 16 vCPUs (AMD EPYC, Intel Xeon).", "melt, quench and vibrations of the glass with PET-MAD, 6 runs (95 atoms): 1,530 to 3,794 s each on 4 vCPUs (AMD EPYC).", "r²SCAN relaxation of the glass in our DFT code, 6 runs (95 atoms): 206 to 412 s each on 16 vCPUs (AMD EPYC).", "levels of the glass in our DFT code, once with HSE06 and twice with dielectric-dependent PBE0, 6 runs (95 atoms): 290 to 715 s each on 16 vCPUs (AMD EPYC, Intel Xeon).", "melt and quench of the film with PET-MAD, 16 runs (112 atoms): 1,298 to 3,862 s each on 4 vCPUs (AMD EPYC, Intel Xeon).", "relaxation of the sheet on the film with PET-MAD and D3, 16 runs (148 atoms): 189 to 588 s each on 4 vCPUs (AMD EPYC, Intel Xeon).", "r²SCAN+rVV10 relaxation of the stack in our DFT code, 16 runs (148 atoms): 79 to 340 s each on 16 vCPUs (AMD EPYC, Intel Xeon)."]}